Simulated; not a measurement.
{"formula": "CaPd3Pt2", "space_group": "P6/mmm", "property": "orbital make-up of the electronic states", "method": {"name": "r²SCAN, with Löwdin's projections of the states", "program": "our DFT code", "known_error": "In our tests on 61 crystals, our DFT code and VASP agreed within 0.05 eV on a centre and 1 point on a share nine times in ten, but another choice of orbitals often changes a share by 10 to 60% of itself, and typically moves a centre by 0.1 eV, or by 0.3 for an early metal's d and 0.7 for a metal's p."}, "notes": ["Our DFT code projects the states on free atoms' orbitals, made orthogonal by Löwdin's method, and our own script averages over energy, so counts and shares are approximate.", "A shell's centre is the mean energy of the middle 80% of its filled states, over all its element's atoms, and its marks are the means around their 10% and 90% points. Its count includes its share of the bonds, so a formally empty shell has one too.", "Energies are from the Fermi level, and states are counted down to −12 eV. A shell may have gaps between its marks, so its centre is a mean and needn't be a level. Weight in a distant band can pull a mark far out, and the centre too.", "Densities of states are of both spins, and are converged to about 5%, except beside narrow peaks and in dips. Those at the Fermi level are averaged over about 0.1 eV, so beside a steep edge they take in its tail.", "The rest of the states lies in shells that aren't named, such as most elements' outer s, or in no orbital, as between the atoms. Most metals' empty p shells aren't projected on, so their neighbours' counts and shares take in part of that weight.", "The empty d shell of Ca is projected on for the shares, and not for the counts.", "The d shell of Ca is wide enough to take in part of the neighbours' states, so its weight at the Fermi level can be too high.", "These states are calculated without spin–orbit coupling, which would split Pt 5d."], "values": {"filled_shells": {"Pd 4d": {"electrons_per_atom": 9.3, "centre_eV": -2.82, "lower_mark_eV": -4.9, "upper_mark_eV": -0.9}, "Pt 5d": {"electrons_per_atom": 9.1, "centre_eV": -2.64, "lower_mark_eV": -4.8, "upper_mark_eV": -0.7}}, "states_at_the_fermi_level_per_eV_per_atom": 0.78, "mean_states_per_eV_per_atom_in_ranges_from_the_fermi_level": {"−1.5 to 0 eV": 1.51, "−0.3 to 0 eV": 0.77, "0 to 0.3 eV": 0.75, "0 to 1.5 eV": 0.41}, "shares_at_the_fermi_level_percent": {"Pd 4d": 55, "Pt 5d": 30, "Ca 3d": 3, "the rest": 12}, "states_at_the_fermi_level_per_eV_per_atom_of_its_element": {"Ca 3d": 0.12, "Pd 4d": 0.85, "Pt 5d": 0.7}}, "structure": {"cell": {"a": 5.328, "c": 4.39}, "sites": [["Ca", "1a", 0, 0, 0], ["Pd", "3g", 0.5, 0, 0.5], ["Pt", "2c", "1/3", "2/3", 0]], "relaxed_in": "r²SCAN", "starting_structure": "a calculated one from the Alexandria database"}, "ground_state": {"method": "r²SCAN", "program": "our DFT code", "energy_above_hull_meV_per_atom": 100, "magnetic_order": "none"}, "notes_on_the_results": {"notes": ["Within 1.5 eV of the Fermi level the density of states, per eV and atom and averaged over about 0.1 eV, is highest (2.16) at −1.05 eV. It stays above half of that from −2.28 to −0.48 eV, which reaches beyond those 1.5 eV. Within 1.5 eV of the Fermi level it is lowest (0.24) at +1.40 eV."]}, "run_times": {"this_property": ["Our DFT code, r²SCAN single point with density of states, 2 runs (6 atoms, 8×8×8 k-mesh, 2,940-point k-mesh for the density of states): 42 to 59 s each on 4 vCPUs (Intel Xeon).", "Of these, the runs added for the analysis of the shells (methods run: r²SCAN) used 3.9 vCPU-minutes.", "Of these, the runs added for the analysis of the Fermi level (methods run: r²SCAN) used 2.8 vCPU-minutes.", "A calculation may also rest on runs that weren't added for it."]}}